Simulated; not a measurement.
{"formula": "CrTi2Te6", "space_group": "P-3m1", "property": "relaxed structure and formation energy", "method": {"name": "r²SCAN+rVV10", "program": "dft", "known_error": "On layered crystals in our tests, it missed measured formation enthalpies by 0.08 eV per atom and volumes by 1.9% on average. Its competing phases and elements may have used any of our builds. Put on one zero, their energies agreed within 0.13 meV per atom in nine of ten, but about one magnetic run in fifty ended in another state."}, "notes": ["A learned potential took the relaxation's first steps, and DFT finished it. No distortion of lower symmetry was looked for, except any that an order of spins or orbitals brings, so the crystal may be unstable against one.", "The values with spin–orbit coupling rest on a further run, with no atom moved and the spins started along c. All the others leave it out.", "The hull is built from a list of measured and predicted phases of these elements, in the same method. Most of those were relaxed by a learned potential and then loosely by DFT, which in a few left the potential's cell as it was.", "In our tests the cohesive energies of 22 transition metals missed by 0.4 eV per atom on average, and a compound carries its elements' errors in proportion.", "The states at the Fermi level are averaged over about 0.1 eV.", "A label such as Te1 counts that element's sites, in the structure's order.", "Through its 6 Te, Cr shares edges with 6 Cr. Through its 6 Te, Ti shares edges with 6 Ti.", "The formation energy is relative to antiferromagnetic bcc Cr, ω-Ti (lower in r²SCAN+rVV10 than its usual form) and trigonal Te.", "r²SCAN+rVV10 can give a metal moments that are too large, or that the real one lacks, and can choose the wrong order."], "caution": "Some of these results are doubtful; see the notes after them.", "values": {"formation_energy_eV_per_atom": -0.676, "energy_above_hull_meV_per_atom": 6, "cohesive_energy_eV_per_atom": 3.85, "band_gap_eV": 0.0, "states_at_fermi_level_per_eV_per_atom": 0.41, "unenhanced_sommerfeld_coefficient_mJ_per_K2_per_mol_of_atoms": 0.96, "density_g_per_cm3": 6.28, "volume_Å3_per_atom": 26.82, "magnetic_order": "ferromagnetic", "kind_of_order_is_decided_in_this_method": false, "net_moment_μB_per_formula_unit": 2.56, "formation_energy_with_spin_orbit_eV_per_atom": -0.674, "band_gap_with_spin_orbit_eV": 0.0, "states_at_fermi_level_with_spin_orbit_per_eV_per_atom": 0.43, "dimensions_of_bonding": 2, "is_polar": false, "nearest_neighbours_Å": {"Cr–Te": 2.69, "Ti–Te": 2.77}, "neighbours": {"Cr": "6 Te at 2.69 Å [CrTe₆ octahedron]", "Ti": "6 Te at 2.77 Å [TiTe₆ octahedron, angles 87 to 93°]", "Te1": "3 Cr at 2.69 Å", "Te2": "3 Ti at 2.77 Å", "Te3": "3 Ti at 2.77 Å"}, "shortest_distances_of_other_pairs_Å": {"Cr–Cr": 3.8, "Ti–Ti": 3.8}, "lowest_mixture_of_other_formulas": [{"formula": "TiTe2", "space_group": "P-3m1", "share_of_atoms": 0.667, "formation_energy_eV_per_atom": -0.83, "structure_is_from": "the Materials Project"}, {"formula": "Cr5Te8", "space_group": "C2/m", "share_of_atoms": 0.289, "formation_energy_eV_per_atom": -0.442, "structure_is_from": "the Materials Project"}, {"formula": "Te", "share_of_atoms": 0.044}], "energy_above_that_mixture_meV_per_atom": 6}, "structure": {"cell": {"a": 3.804, "c": 19.255}, "sites": [["Cr", "1a", 0, 0, 0], ["Ti", "2c", 0, 0, 0.3299], ["Te", "2d", "1/3", "2/3", 0.0811], ["Te", "2d", "1/3", "2/3", 0.4172], ["Te", "2d", "1/3", "2/3", 0.7577]], "relaxed_in": "r²SCAN+rVV10", "before_relaxation": {"source": "a calculated one, made by putting other elements into a structure from the Materials Project or the Crystallography Open Database and relaxing it with the learned potential PET-OMat", "space_group": "P3m1", "cell": {"a": 3.764, "c": 21.648}, "sites": [["Cr", "1a", 0, 0, 0], ["Ti", "1a", 0, 0, 0.3148], ["Ti", "1a", 0, 0, 0.6445], ["Te", "1b", "1/3", "2/3", 0.0748], ["Te", "1b", "1/3", "2/3", 0.3947], ["Te", "1b", "1/3", "2/3", 0.7244], ["Te", "1c", "2/3", "1/3", 0.2349], ["Te", "1c", "2/3", "1/3", 0.5644], ["Te", "1c", "2/3", "1/3", 0.9252]]}}, "notes_on_the_results": {"notes": ["Another state ties with parallel spins, which are shown by convention.", "The crystal's relaxation moved far from the starting structure.", "The crystal's relaxation began in space group P3m1 with 9 atoms in the primitive cell, and ended within 0.03 Å of the higher symmetry of space group P-3m1.", "The strongest bonds, judged by their lengths, form layers, and the shortest contact between those is Te–Te at 3.80 Å.", "Another structure of this formula, one from Alexandria in space group C2/m, lies 2 meV per atom below the crystal, which counts as a tie, and has nearly the same volume.", "The magnetic order is undecided, since the lowest states are too close to rank with confidence."]}, "run_times": {"relaxation_and_ground_state": ["r²SCAN+rVV10 single point, 5 runs (9 atoms): from 12 s (200 k-points, light settings) to 19 s (200 k-points, spin-polarised, light settings) on 4 vCPUs (AMD EPYC), summing to 80 s.", "r²SCAN+rVV10 single point, 17 runs (spin-polarised, light settings): from 10 s (9 atoms, 400 k-points) to 90 s (36 atoms, 72 k-points) on 16 vCPUs (AMD EPYC), summing to 8.1 min.", "r²SCAN+rVV10 relaxation, 7 runs (spin-polarised): from 12 s (9 atoms, 200 k-points, 2 steps) to 46 s (18 atoms, 100 k-points, 6 steps) on 16 vCPUs (AMD EPYC), summing to 3.3 min.", "r²SCAN+rVV10 single point with band energies (9 atoms, 450 k-points, bands at 115 k-points, spin-polarised): 20 s on 16 vCPUs (AMD EPYC).", "r²SCAN+rVV10 single point with density of states (9 atoms, 144 k-points, 1,152-point k-mesh for the density of states, spin-polarised): 16 s on 16 vCPUs (AMD EPYC).", "r²SCAN+rVV10+SOC single point with density of states (9 atoms, 144 k-points, 1,152-point k-mesh for the density of states): 2.4 min on 16 vCPUs (AMD EPYC).", "Together these used 3.9 vCPU-hours."]}}